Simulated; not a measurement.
{"formula": "CaSn4Se5", "space_group": "Immm", "property": "band gap under pressure", "method": {"name": "r²SCAN+rVV10, from cells of slightly less and more volume with the shape and atoms relaxed, at 0 K", "program": "dft", "known_error": "In our tests of r²SCAN on nine mostly stiff crystals without moments, the gap's dE/d ln V was on average 1.0 eV from the measured one and its dE/dP 7 meV per GPa, though a soft crystal's error per GPa can be many times that."}, "notes": ["The slopes leave out spin–orbit coupling, which can change them."], "caution": "The crystal's structure or ground state is in some doubt; see the notes after the results.", "values": {"gap_slope_with_pressure_meV_per_GPa": -56.4, "gap_slope_with_log_volume_eV": 3.1, "least_direct_gap_slope_with_log_volume_eV": 2.6, "hydrostatic_bulk_modulus_GPa": 54.9}, "structure": {"cell": {"a": 4.233, "b": 5.978, "c": 21.226}, "sites": [["Ca", "2a", 0, 0, 0], ["Sn", "4i", 0, 0, 0.2006], ["Sn", "4i", 0, 0, 0.4007], ["Se", "2d", 0.5, 0, 0.5], ["Se", "4j", 0.5, 0, 0.0978], ["Se", "4j", 0.5, 0, 0.2999]], "relaxed_in": "r²SCAN+rVV10", "starting_structure": "a calculated one from the Alexandria database"}, "ground_state": {"method": "r²SCAN+rVV10", "program": "dft", "energy_above_hull_meV_per_atom": 51, "band_gap_eV": 0.14, "band_gap_with_spin_orbit_eV": 0.09, "magnetic_order": "none"}, "notes_on_the_results": {"notes": ["With 1% less and more volume (steps of 0.01 in ln V), and the shape and atoms relaxed, the pressure changes by +0.56 and −0.54 GPa, which is a bulk modulus of 54.9 GPa. Each 1% of volume changes a by 0.34%, b by 0.33% and c by 0.33%.", "The r²SCAN+rVV10 gap changes by −31 meV when squeezed and by +31 meV when stretched, so dE/d ln V is 3.10 eV and dE/dP is −56.4 meV per GPa.", "The least direct gap changes by −26 meV when squeezed and by +26 meV when stretched, so its dE/d ln V is 2.60 eV and its dE/dP is −47.3 meV per GPa.", "The remaining notes are on the crystal's structure and ground state.", "In r²SCAN+rVV10, a gap as narrow as this crystal's is often half the real one, or less."]}, "run_times": {"this_property": ["r²SCAN+rVV10 relaxation in a fixed cell, 6 runs (10 atoms, 200 k-points): from 9 s (1 step) to 16 s (4 steps) on 16 vCPUs (AMD EPYC), summing to 75 s.", "r²SCAN+rVV10 single point with band energies, 3 runs (10 atoms, bands at 111 k-points): from 11 s (96 k-points) to 12 s (80 k-points) on 16 vCPUs (AMD EPYC), summing to 34 s.", "Together these used 29 vCPU-minutes."]}}